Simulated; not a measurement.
{"formula": "Pb2Eu2O7", "space_group": "Fd-3m", "property": "band gap", "method": {"name": "HSE06, without phonons or spin–orbit coupling", "program": "dft", "known_error": "We have no test on trivalent europium, whose empty 4f level may set the gap, and in our tests on three chalcogenides of divalent europium, whose gaps start from 4f levels, HSE06 was 1 to 1.5 eV narrower than the measured gap."}, "notes": ["Spin–orbit coupling, which is left out, splits a partly filled f shell, and may change this gap markedly.", "The remaining notes are on the crystal's structure and ground state.", "r²SCAN puts Eu's filled 4f levels too high, which narrows the gap of a compound of divalent Eu or closes it, and its volume can be 5% too small. It also binds trivalent Eu too weakly, by about 0.6 eV for each Eu atom beyond its usual error, in our test against measurement.", "r²SCAN can choose the wrong magnetic order, or give one to a crystal that really has none."], "caution": "The crystal's structure or ground state is in some doubt; see the notes after the results.", "structure": {"origin_choice": 2, "cell": {"a": 10.784}, "sites": [["Pb", "16c", 0, 0, 0], ["Eu", "16d", 0.5, 0.5, 0.5], ["O", "8b", 0.375, 0.375, 0.375], ["O", "48f", 0.3446, 0.125, 0.125]], "relaxed_in": "r²SCAN", "starting_structure": "a calculated one from the Alexandria database"}, "values": {"band_gap_eV": 2.23, "gap_type": "direct", "valence_top_at": "Γ", "conduction_bottom_at": "Γ", "least_direct_gap_eV": 2.23, "band_gap_with_spin_orbit_eV": null}, "ground_state": {"method": "r²SCAN", "program": "dft", "energy_above_hull_meV_per_atom": 0, "band_gap_eV": 0.39, "band_gap_with_spin_orbit_eV": 0.35, "magnetic_order": "ferromagnetic"}, "notes_on_the_results": {"notes": ["Both edges belong to the majority spin.", "HSE06 with spin–orbit coupling isn't set up here for magnets. The change that the coupling makes in r²SCAN would leave a gap of 2.19 eV, but what it does to this partly filled shell there needn't hold in HSE06.", "The remaining notes are on the crystal's structure and ground state.", "Its Eu has a moment of about 6 μB, which marks it as trivalent, or nearly so. The real trivalent ion has no moment in its ground state, since its orbital moment, which is left out here, cancels its spin. r²SCAN also puts its one empty majority-spin 4f level at or just above the Fermi level, which closes any real gap or makes it far too narrow."]}, "run_times": {"this_property": ["HSE06 single point with band energies (22 atoms, 3×3×3 k-mesh, bands at 3 k-points, spin-polarised): 54 s on 16 vCPUs (Intel Xeon)."]}}